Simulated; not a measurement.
{"formula": "La6Ru2RhPt", "space_group": "R3", "property": "Mössbauer parameters", "of": {"nucleus": "99Ru"}, "method": {"name": "r²SCAN", "program": "dft", "known_error": "In our tests its isomer shifts missed 11 measured ones by 0.06 mm/s on average, of a range of 1.9."}, "notes": ["The parameters are for atoms at rest. Velocities are for the γ ray of 89.4 keV. The coupling is eQVzz, for the excited level's tabulated quadrupole moment Q of +231 mb (Stone, IAEA, INDC(NDS)-0833, 2021). A site's number counts its element's sites in the structure's order.", "The isomer shift is against Ru metal, from the density at the nucleus by a straight line that is fitted to the measured shifts of 11 sites. Four of those are complex ions, which we calculated in salts of our own choice. We haven't compared this nucleus's calculated couplings with measured ones.", "Spin–orbit coupling is left out, which can move the gradients at and beside Pt. In our tests it moved some heavy elements' by next to nothing, and Bi's in Bi₂Se₃ by over half."], "values": {"sites": {"Ru1": {"isomer_shift_mm_per_s": 0.13, "quadrupole_coupling_mm_per_s": -0.31, "Vzz_1e21_V_per_m2": -3.97, "asymmetry": 0, "Vzz_axis": "along c (towards a neighbouring Rh)"}, "Ru2": {"isomer_shift_mm_per_s": 0.15, "quadrupole_coupling_mm_per_s": -0.36, "Vzz_1e21_V_per_m2": -4.68, "asymmetry": 0, "Vzz_axis": "along c (towards a neighbouring Pt)"}}, "mean_isomer_shift_mm_per_s": 0.14}, "structure": {"cell": {"a": 7.206, "c": 19.683}, "sites": [["La", "9b", 0.0005, 0.3266, 0], ["La", "9b", 0.0121, 0.6763, 0.1685], ["Ru", "3a", 0, 0, 0.0877], ["Ru", "3a", 0, 0, 0.5892], ["Rh", "3a", 0, 0, 0.2485], ["Pt", "3a", 0, 0, 0.7502]], "relaxed_in": "r²SCAN", "starting_structure": "a calculated one from the Alexandria database"}, "ground_state": {"method": "r²SCAN", "program": "dft", "energy_above_hull_meV_per_atom": 60, "magnetic_order": "none"}, "notes_on_the_results": {"notes": ["By Löwdin's projections, Ru1's d orbitals hold 7.60 electrons, and dxy + dx²−y² − (dxz + dyz)/2 − dz² is +0.06, with z along the axis of Vzz; Ru2's d orbitals hold 7.61 electrons, and dxy + dx²−y² − (dxz + dyz)/2 − dz² is +0.04, with z along the axis of Vzz. These counts move charge from anions to cations, so they compare only between sites with like neighbours, and to about 0.03 electron. A positive imbalance makes Vzz more positive, but uneven p orbitals, which aren't counted, often outweigh it."]}, "run_times": {"this_property": ["r²SCAN single point with electric field gradients, 2 runs (10 atoms): 29 s (9×9×9 k-mesh) and 53 s (12×12×12 k-mesh) on 16 vCPUs (AMD EPYC).", "r²SCAN single point (10 atoms, 7×7×7 k-mesh): 20 s on 16 vCPUs (AMD EPYC).", "Together these used 27 vCPU-minutes."]}}